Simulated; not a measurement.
{"formula": "RbPdTeO6", "space_group": "P312", "property": "orbital make-up of the electronic states", "method": {"name": "r²SCAN, with Löwdin's projections of the states", "program": "our DFT code", "known_error": "In our tests on 61 crystals, our DFT code and VASP agreed within 0.05 eV on a centre and 1 point on a share nine times in ten, but another choice of orbitals often changes a share by 10 to 60% of itself, and typically moves a centre by 0.1 eV, or by 0.3 for an early metal's d and 0.7 for a metal's p."}, "notes": ["Our DFT code projects the states on free atoms' orbitals, made orthogonal by Löwdin's method, and our own script averages over energy, so counts and shares are approximate.", "A shell's centre is the mean energy of the middle 80% of its filled states, over all its element's atoms, and its marks are the means around their 10% and 90% points. Its count includes its share of the bonds, so a formally empty shell has one too.", "What a shell has below the lowest energy that is counted, as in the 2s bands of N, O and F, is left out, so its count can be short.", "Energies are from the Fermi level, and states are counted down to −12 eV, or −17 for Rb 4p and Te 5s. A shell may have gaps between its marks, so its centre is a mean and needn't be a level. Weight in a distant band can pull a mark far out, and the centre too.", "Densities of states are of both spins, and are converged to about 5%, except beside narrow peaks and in dips. Those at the Fermi level are averaged over about 0.1 eV, so beside a steep edge they take in its tail.", "The empty d shell of Rb isn't projected on, though those of Ca, Sr and Ba are. So the other atoms' figures take in part of that weight, and can read up to about a fifth higher than they would beside one of those three.", "The rest of the states lies in shells that aren't named, such as most elements' outer s, or in no orbital, as between the atoms. Most metals' empty p shells aren't projected on, so their neighbours' counts and shares take in part of that weight.", "These states are calculated without spin–orbit coupling, which would split Rb 4p and Te 5p.", "The remaining notes are on the crystal's structure and ground state.", "Without a U, r²SCAN can turn an insulating oxide or halide with moments into a metal.", "r²SCAN can give a metal moments that are too large, or that the real one lacks, and can choose the wrong order."], "caution": "Some of these results are doubtful; see the notes after them.", "values": {"filled_shells": {"Rb 4p": {"electrons_per_atom": 6.0, "centre_eV": -8.06, "lower_mark_eV": -8.1, "upper_mark_eV": -7.7}, "Pd 4d": {"electrons_per_atom": 7.7, "centre_eV": -4.0, "lower_mark_eV": -6.1, "upper_mark_eV": -0.6}, "Te 5s": {"electrons_per_atom": 0.7, "centre_eV": -9.18, "lower_mark_eV": -9.5, "upper_mark_eV": -6.1}, "Te 5p": {"electrons_per_atom": 1.2, "centre_eV": -5.05, "lower_mark_eV": -6.4, "upper_mark_eV": -2.5}, "O 2p": {"electrons_per_atom": 4.9, "centre_eV": -2.44, "lower_mark_eV": -5.8, "upper_mark_eV": -0.6}}, "states_at_the_fermi_level_per_eV_per_atom": 0.3, "mean_states_per_eV_per_atom_in_ranges_from_the_fermi_level": {"−1.5 to 0 eV": 1.01, "−0.3 to 0 eV": 0.65, "0 to 0.3 eV": 0.29, "0 to 1.5 eV": 0.074}, "shares_at_the_fermi_level_percent": {"O 2p": 73, "Pd 4d": 24, "Te 5p": 1, "the rest": 3}, "states_at_the_fermi_level_per_eV_per_atom_of_its_element": {"Pd 4d": 0.64, "Te 5s": 0.004, "Te 5p": 0.016, "O 2p": 0.33}}, "structure": {"cell": {"a": 5.177, "c": 6.441}, "sites": [["Rb", "1a", 0, 0, 0], ["Pd", "1d", "1/3", "2/3", 0.5], ["Te", "1f", "2/3", "1/3", 0.5], ["O", "6l", 0.3798, 0.0057, 0.67]], "relaxed_in": "r²SCAN", "starting_structure": "a calculated one from the Alexandria database"}, "ground_state": {"method": "r²SCAN", "program": "our DFT code", "energy_above_hull_meV_per_atom": 85, "magnetic_order": "ferromagnetic", "kind_of_order_is_decided_in_this_method": false}, "notes_on_the_results": {"notes": ["Averaged over about 0.1 eV, the curve that gives the ranges' means has 0.528 at its own Fermi level, so the figures at the Fermi level depend much on how the states are smeared and sampled.", "Within 1.5 eV of the Fermi level the density of states, per eV and atom and averaged over about 0.1 eV, is highest (1.51) at −1.40 eV. It stays above half of that from −1.73 to −0.68 eV, which reaches beyond those 1.5 eV. Within 1.5 eV of the Fermi level it is lowest (0.000) at +1.25 eV.", "The remaining notes are on the crystal's structure and ground state.", "The magnetic order is undecided, since the lowest states are too close to rank with confidence.", "The Pd ions lie on a symmetry axis and, by a rough count from the net moment, may have their d level partly filled. Uniform strains that split it led to no clearly lower state, but no run started from a Jahn–Teller distortion that alternates from ion to ion. So r²SCAN could have missed a gap that needs such a distortion, or an order of the orbitals or charges."]}, "run_times": {"this_property": ["Our DFT code, r²SCAN single point with density of states (9 atoms, 384 k-points, 2,250-point k-mesh for the density of states, spin-polarised): 65 s on 16 vCPUs (Intel Xeon)."]}}